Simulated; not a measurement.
{"series": "Core levels after adsorption of the compounds MCl5 on bare Ru(0001)", "what_changes": "the central atom M", "about": "These values are gathered from the members' own records, and the series may have further members that aren't given here. A pair of members is compared in the methods that have both. The methods disagree on it if two put it in opposite orders, each by more than any stated margin, and it's otherwise too close to tell if one is within that margin. Signs are counted likewise. A percentage is null where the mean size is within the margin. Agreement between methods doesn't show that they're right.", "quantities": [{"quantity": "shift of the named atom's line from the free molecule's, in eV", "methods_and_checks": ["Plane-wave PAW DFT in VASP 6.6.1, as the difference of total energies with and without a core hole, corrected on a surface for the hole's periodic images. Each functional takes the same structure, which r²SCAN+rVV10 in our DFT code relaxed, mostly from a learned potential's proposal. Each element's binding energies are tied to one measured line, so the functionals' agreement on their size shows little, and it's their changes between members that test them. The runs have a frozen core, and on our test molecules r²SCAN's 2p shifts of Al, Si, P and S were on average 6 to 7% larger than all-electron PySCF's, by up to 0.6 eV, and some metals' were off by as large a share or more. A small shift whose initial- and final-state parts nearly cancel can be off by a larger one. A member with unlike atoms of an element gives the sort that its note names. Unless the quantity names an element, that atom can be of another element from one member to the next, as the one that binds comes first. Outside metals each face has its own zero, its vacuum level, so a change of binding energy between faces includes that of their potentials, and spectra wouldn't show it as it stands. Members can differ in their site and coverage, and their own records have the known errors."], "members": [{"member": "NbCl5", "note": "3d5/2 of Nb in NbCl5, bonded to 5 Cl, and to 3 Ru of the surface; counted from free NbCl5's Nb bonded to 5 Cl; its sort is unchecked against measurements", "r²SCAN": -5.34, "RPBE": -5.17, "PBEsol": -4.84}, {"member": "TaCl5", "note": "4f7/2 of Ta in TaCl5, bonded to 5 Cl, and to 3 Ru of the surface; counted from free TaCl5's Ta bonded to 5 Cl; its sort is unchecked against measurements", "r²SCAN": -4.72, "RPBE": -4.58, "PBEsol": -4.28}], "agreement": {"margin": 0.1, "all methods": {"on_each_member's_sign": {"agree": 2, "disagree": 0}, "on_each_pair's_order": {"agree": 1, "disagree": 0}}, "RPBE against r²SCAN": {"on_each_member's_sign": {"agree": 2, "disagree": 0}, "on_each_pair's_order": {"agree": 1, "disagree": 0}, "mean_difference": 0.155, "mean_absolute_difference_as_percent_of_the_mean_size": 3.1, "mean_absolute_difference_in_changes_between_members_as_percent_of_their_mean_size": 4.8}, "PBEsol against r²SCAN": {"on_each_member's_sign": {"agree": 2, "disagree": 0}, "on_each_pair's_order": {"agree": 1, "disagree": 0}, "mean_difference": 0.47, "mean_absolute_difference_as_percent_of_the_mean_size": 9.3, "mean_absolute_difference_in_changes_between_members_as_percent_of_their_mean_size": 9.7}}}, {"quantity": "Cl 2p3/2 binding energy from the Fermi level, in eV", "methods_and_checks": ["Plane-wave PAW DFT in VASP 6.6.1, as the difference of total energies with and without a core hole, corrected on a surface for the hole's periodic images. Each functional takes the same structure, which r²SCAN+rVV10 in our DFT code relaxed, mostly from a learned potential's proposal. Each element's binding energies are tied to one measured line, so the functionals' agreement on their size shows little, and it's their changes between members that test them. The runs have a frozen core, and on our test molecules r²SCAN's 2p shifts of Al, Si, P and S were on average 6 to 7% larger than all-electron PySCF's, by up to 0.6 eV, and some metals' were off by as large a share or more. A small shift whose initial- and final-state parts nearly cancel can be off by a larger one. A member with unlike atoms of an element gives the sort that its note names. Unless the quantity names an element, that atom can be of another element from one member to the next, as the one that binds comes first. Outside metals each face has its own zero, its vacuum level, so a change of binding energy between faces includes that of their potentials, and spectra wouldn't show it as it stands. Members can differ in their site and coverage, and their own records have the known errors."], "members": [{"member": "NbCl5", "note": "2p3/2 of Cl in NbCl5, bonded to Nb, and to 2 Ru of the surface; its sort is unchecked against measurements", "r²SCAN": 198.83, "RPBE": 198.88, "PBEsol": 198.94}, {"member": "MoCl5", "note": "2p3/2 of Cl in MoCl5, bonded to Mo, and to 2 Ru of the surface; its sort is unchecked against measurements", "r²SCAN": 198.81, "RPBE": 198.87, "PBEsol": 198.94}, {"member": "TaCl5", "note": "2p3/2 of Cl in TaCl5, bonded to Ta, and to 2 Ru of the surface; its sort is unchecked against measurements", "r²SCAN": 198.94, "RPBE": 199.0, "PBEsol": 199.04}, {"member": "WCl5", "note": "2p3/2 of Cl in WCl5, bonded to W, and to 2 Ru of the surface; its sort is unchecked against measurements", "r²SCAN": 198.92, "RPBE": 199.01, "PBEsol": 199.07}], "agreement": {"margin": 0.1, "all methods": {"on_each_member's_sign": {"agree": 4, "disagree": 0}, "on_each_pair's_order": {"agree": 1, "disagree": 0, "too_close_to_tell": 5}}, "RPBE against r²SCAN": {"on_each_member's_sign": {"agree": 4, "disagree": 0}, "on_each_pair's_order": {"agree": 3, "disagree": 0, "too_close_to_tell": 3}, "mean_difference": 0.065, "mean_absolute_difference_as_percent_of_the_mean_size": 0.0, "mean_absolute_difference_in_changes_between_members_as_percent_of_their_mean_size": null}, "PBEsol against r²SCAN": {"on_each_member's_sign": {"agree": 4, "disagree": 0}, "on_each_pair's_order": {"agree": 1, "disagree": 0, "too_close_to_tell": 5}, "mean_difference": 0.122, "mean_absolute_difference_as_percent_of_the_mean_size": 0.1, "mean_absolute_difference_in_changes_between_members_as_percent_of_their_mean_size": null}}}, {"quantity": "shift from the substrate's own line, of a surface atom that the species has changed, in eV", "methods_and_checks": ["Plane-wave PAW DFT in VASP 6.6.1, as the difference of total energies with and without a core hole, corrected on a surface for the hole's periodic images. Each functional takes the same structure, which r²SCAN+rVV10 in our DFT code relaxed, mostly from a learned potential's proposal. Each element's binding energies are tied to one measured line, so the functionals' agreement on their size shows little, and it's their changes between members that test them. The runs have a frozen core, and on our test molecules r²SCAN's 2p shifts of Al, Si, P and S were on average 6 to 7% larger than all-electron PySCF's, by up to 0.6 eV, and some metals' were off by as large a share or more. A small shift whose initial- and final-state parts nearly cancel can be off by a larger one. A member with unlike atoms of an element gives the sort that its note names. Unless the quantity names an element, that atom can be of another element from one member to the next, as the one that binds comes first. Outside metals each face has its own zero, its vacuum level, so a change of binding energy between faces includes that of their potentials, and spectra wouldn't show it as it stands. Members can differ in their site and coverage, and their own records have the known errors."], "members": [{"member": "NbCl5", "note": "3d5/2 of surface Ru bonded to 9 Ru, and to Cl and Nb of the species; its sort is unchecked against measurements", "r²SCAN": -0.25, "RPBE": -0.23, "PBEsol": -0.2}, {"member": "MoCl5", "note": "3d5/2 of surface Ru bonded to 9 Ru, and to Cl and Mo of the species; its sort is unchecked against measurements", "r²SCAN": -0.22, "RPBE": -0.2, "PBEsol": -0.17}, {"member": "TaCl5", "note": "3d5/2 of surface Ru bonded to 9 Ru, and to Cl and Ta of the species; its sort is unchecked against measurements", "r²SCAN": -0.24, "RPBE": -0.23, "PBEsol": -0.2}, {"member": "WCl5", "note": "3d5/2 of surface Ru bonded to 9 Ru, and to Cl and W of the species; its sort is unchecked against measurements", "r²SCAN": -0.22, "RPBE": -0.19, "PBEsol": -0.17}], "agreement": {"margin": 0.1, "all methods": {"on_each_member's_sign": {"agree": 4, "disagree": 0}, "on_each_pair's_order": {"agree": 0, "disagree": 0, "too_close_to_tell": 6}}, "RPBE against r²SCAN": {"on_each_member's_sign": {"agree": 4, "disagree": 0}, "on_each_pair's_order": {"agree": 0, "disagree": 0, "too_close_to_tell": 6}, "mean_difference": 0.02, "mean_absolute_difference_as_percent_of_the_mean_size": 8.6, "mean_absolute_difference_in_changes_between_members_as_percent_of_their_mean_size": null}, "PBEsol against r²SCAN": {"on_each_member's_sign": {"agree": 4, "disagree": 0}, "on_each_pair's_order": {"agree": 0, "disagree": 0, "too_close_to_tell": 6}, "mean_difference": 0.0475, "mean_absolute_difference_as_percent_of_the_mean_size": 20.4, "mean_absolute_difference_in_changes_between_members_as_percent_of_their_mean_size": null}}}]}